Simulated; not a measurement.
{"formula": "Y2Mn2O7", "space_group": "Fd-3m", "property": "magnetocrystalline anisotropy and orbital moments", "method": {"name": "r²SCAN with spin–orbit coupling, by second variation with a local stand-in for r²SCAN's exchange–correlation kernel in the spins' response", "program": "dft", "known_error": "We haven't tested its orbital moments against measurements."}, "notes": ["The crystal and its order are cubic, so to second order in the coupling no direction is favoured. The fourth-order constant that is left isn't calculated.", "Orbital moments are means over a site's atoms, within atomic spheres, in second variation, and positive where parallel to the atom's spin.", "The finest k-mesh has 64 points, with 138 empty bands and a smearing of 0.05 eV.", "The remaining notes are on the crystal's structure and ground state.", "In our tests on oxides, the gap in r²SCAN with a U missed measured ones by 0.5 eV on average, and was about as often too wide as too narrow.", "r²SCAN+U can choose the wrong magnetic order, or give one to a crystal that really has none."], "structure": {"origin_choice": 2, "cell": {"a": 9.914}, "sites": [["Y", "16c", 0, 0, 0], ["Mn", "16d", 0.5, 0.5, 0.5], ["O", "8a", 0.125, 0.125, 0.125], ["O", "48f", 0.4219, 0.125, 0.125]], "relaxed_in": "r²SCAN+U (U = 1.7 eV on Mn)", "starting_structure": "a measured one from the Crystallography Open Database"}, "values": {"anisotropy_constant_MJ_per_m3": null, "spin_magnetisation_T": 0.57, "orbital_moments_μB": {"spins along a": {"Mn": -0.016}}}, "measured": ["Measured: saturation moment per atom 0.4818 μB (powder, 5 K, magnetization versus field)."], "ground_state": {"method": "r²SCAN+U", "program": "dft", "energy_above_hull_meV_per_atom": 0, "magnetic_order": "ferromagnetic"}, "notes_on_the_results": {"notes": ["Spin–orbit coupling is added to the collinear state by second variation. In r²SCAN the spin moments within atomic spheres are Mn 2.59 μB. This calculation leaves out the U, so its moments and gap differ from the ground state's. Without spin–orbit coupling, and on a rough k-mesh, the gap is about 1.8 eV."]}, "run_times": {"this_property": ["r²SCAN single point with force-theorem magnetic anisotropy (22 atoms, 4×4×4 k-mesh, spin-polarised): 32 s on 4 vCPUs (AMD EPYC)."]}}